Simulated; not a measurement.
{"step": "MoI4* + H* → MoI3* + HI*", "face": "tetragonal MoSi₂(110)", "about": "Part of a network of reactions for the thermal atomic layer deposition of MoSi2 on itself. The slab was cut from the crystal at rev-vdW-DF2's lattice (a = 3.215, c = 7.867 Å), and is 6.8 Å thick, with its lowest 50% of atoms held and Mo and Si outermost. In rev-vdW-DF2 its surface energy is 8% above that of the lowest face that was tried, (112), at chemical potentials midway between those of the film's equilibria with its two neighbouring solids. In rev-vdW-DF2's tests of this slab with Cl, CO and an adatom, a finer k-mesh than the energies' moved an energy of adsorption by up to 0.005 eV (0.2%), a wider cell (where the site was the same) by 0.007 eV (0.3%), and more held layers by 0.04 eV (2.1%), where the percentages are of those energies' mean size. The film is taken to be this form of the crystal, though it may grow in another, or be amorphous.", "method": "Plane-wave PAW DFT in our DFT code. rev-vdW-DF2 made the structures and vibrations, from starts that learned potentials proposed, and r²SCAN+rVV10, optB88-vdW and RPBE are single points on those structures. optB88-vdW is close kin to rev-vdW-DF2, so their agreement shows little, and RPBE has no dispersion, so it binds large fragments too weakly. A star marks what is adsorbed. Each fragment is alone in its cell on a clean face, where a film that grows is crowded and rough. Energies are electronic, with no zero-point energy unless they say so. The slab is Mo28Si56, with its lowest 42 atoms held, in a cell of 1.25 nm² by 22.5 Å, with a dipole correction. Its k-mesh is 2×2 shifted for structures and 3×3 for energies, which are extrapolated from a Gaussian smearing of 0.2 eV. Each energy had a search for lower electronic states. rev-vdW-DF2's also tested for a magnet, and the other methods have spin only where it found one. Wavenumbers are with the slab held still, so by the reduced mass the stretch of a bond to one of its atoms is too low, by up to about half where that atom is much the lighter. Reactants and products are each at their lowest found, and apart, from runs that aren't among those timed here. For a metal complex that any cycle doses, a whole silane, H2, O2, O3 and N2O, that is only among the forms in which it lands from the gas. Atoms count as bonded within 1.22 times the sum of their covalent radii plus 0.1 Å, and hollows of different stacking aren't told apart.", "search": "The learned potential PET-MAD began 36 scans and 80 guesses with the bonds half made, and refined the lowest. DFT tried 1 of the lowest paths, and a lower one may exist. Moves between sites and conformers are taken to be faster than the step. One calculator jumped between all these structures, which is the likely cause of any warning on its trajectory's energy.", "known_errors": ["Against 15 barriers of small molecules on Ru, Rh, Ir and NiAl, derived from measurements (three are those of functionals that match molecular beams, one of them RPBE), the mean absolute error was 0.41 eV (46% of the mean size) in rev-vdW-DF2, 0.50 (55%) in r²SCAN+rVV10, 0.35 (39%) in optB88-vdW and 0.16 (18%) in RPBE. On average rev-vdW-DF2 put the 7 from the gas 0.56 eV (77%) too low, the 5 splittings on the surface 0.29 eV (31%) too low and the 3 recombinations 0.28 eV (22%) too high. In rev-vdW-DF2, 29 differences between them of over 0.2 eV (0.87 on average) were 58% off, and 86% had the right sign. So rev-vdW-DF2 missed our pass mark (0.2 eV and 25%, with differences under 50% off and 85% right in sign). RPBE met it. Trends between faces are barely tested. No measured case had a halogen, a precursor or a large ligand, or was on Mo or a silicide.", "In all 26 whole reactions that were checked against tabulated enthalpies (of metal halides, carbonyls and RuO₄), all four methods put the way from the gaseous precursor to the film too far uphill, by a mean 1.6 to 1.9 eV a molecule (47% to 57% of the mean size). Their spread doesn't show this error, and how it's shared among the steps is unknown.", "A random 162 steps were searched again on PET-MAD alone, about three times as hard and from another seed. In rev-vdW-DF2 its top was over 0.1 eV lower (about 14% of a typical barrier) in 24, and that much higher in 11. Only 10 of the lower ones were converged saddles that lead to the products, and those were at most 0.5 eV lower.", "As a test of the program alone, VASP made r²SCAN+rVV10 single points on the same structures for 1099 steps of smaller fragments without spin. Its barriers differed from our DFT code's by a mean 0.004 eV (0.6% of their mean size), and by at most 0.03."], "outcome": "On the lowest proposed path DFT found no saddle, and its products relaxed straight back to the reactants. The path may rise further, so the barrier is a lower bound for it. The top is no stationary point: DFT relaxed it with its reacting coordinates held where PET-MAD's path was highest, and with springs on any other bond within the adsorbate that was about to part.", "top_above_the_reactants_eV": {"rev-vdW-DF2": 1.5, "r²SCAN+rVV10": 1.69, "optB88-vdW": 1.5, "RPBE": 1.43, "range": "0.26 eV, 17% of their mean size (0.19 eV without RPBE)"}, "reaction_energy_eV": {"rev-vdW-DF2": 1.5, "r²SCAN+rVV10": 1.73, "optB88-vdW": 1.49, "RPBE": 1.29, "range": "0.44 eV, 29% of their mean size (0.24 eV without RPBE)", "signs": "agree"}, "rates": {"about": "By transition-state theory, at kT/h over the highest in free energy of the top and the two sides, with no tunnelling, diffusion or count of equivalent paths. Where two fragments meet, a constant is per site, and is to be multiplied by both coverages. The adsorbate's atoms vibrate harmonically on a rigid slab, with imaginary modes and those under 50 cm⁻¹ raised to that, which understates the entropy of what is loosely bound.", "°C": [200, 300, 400], "forward": {"rev-vdW-DF2_zero_point_change_to_the_top_eV": -0.01, "rev-vdW-DF2_prefactor_over_the_top_at_300_°C_per_s": "1.8e+13", "log10_rate_constant_per_s": {"rev-vdW-DF2": [-2.6, 0.2, 2.1], "r²SCAN+rVV10": [-5.0, -1.6, 0.7], "optB88-vdW": [-2.6, 0.2, 2.1], "RPBE": [-1.8, 0.8, 2.7], "range": [3.2, 2.4, 2.0], "range_without_RPBE": [2.4, 1.8, 1.4]}}, "backward": {"rev-vdW-DF2_zero_point_change_to_the_top_eV": -0.03, "rev-vdW-DF2_prefactor_over_the_top_at_300_°C_per_s": "3.7e+12", "log10_rate_constant_per_s": {"rev-vdW-DF2": [12.9, 12.8, 12.8], "r²SCAN+rVV10": [13.0, 13.1, 13.1], "optB88-vdW": [12.8, 12.8, 12.7], "RPBE": [11.4, 11.6, 11.8], "range": [1.6, 1.5, 1.3], "range_without_RPBE": [0.2, 0.3, 0.4]}}}, "in_rev-vdW-DF2": {"apart": {"MoI4*": "Mo to 2 Mo and 2 Si; I to 1 Mo and 1 Si (×2); I to 1 Mo (×2)", "H*": "H to 1 Mo", "MoI3*": "Mo to 3 Mo and 4 Si; I to 1 Mo (×3)", "HI*": "I to 1 Mo"}, "along_the_path": {"before": {"eV_against_the_top_on_the_structures_mesh": -1.2, "parting_Mo1–I4_Å": 2.85, "forming_I4–H6_Å": 2.99, "bonded": "Mo to 2 Mo and 2 Si; I to 1 Mo (×2); I to 1 Mo and 1 Si (×2); H to 1 Mo and 1 Si"}, "top": {"eV_against_the_top_on_the_structures_mesh": 0.0, "parting_Mo1–I4_Å": 4.74, "forming_I4–H6_Å": 1.72, "bonded": "Mo to 3 Mo and 3 Si; I to 1 Mo (×4); H to 1 Mo"}}, "at_the_top": {"bonds_to_the_slab_Å": {"Mo1–Si(s)": [2.21, 2.95, 3.18], "Mo1–Mo(s)": [3.02, 3.04, 3.28], "I2–Mo(s)": [2.87], "I3–Mo(s)": [2.89], "I4–Mo(s)": [2.93], "I5–Mo(s)": [2.92], "H6–Mo(s)": [1.99]}, "own_bonds_Å": {"Mo1–I2": 2.75, "Mo1–I3": 2.78, "Mo1–I5": 2.77, "I4–H6": 1.72}, "bader_charge_e": -0.99, "bader_charges_e": {"Mo1": 0.31, "I2": -0.36, "I3": -0.38, "I4": -0.06, "I5": -0.38, "H6": -0.12}, "work_function_eV": {"clean": 4.45, "with_it": 4.68}, "d_band_centre_of_the_bonded_atoms_when_clean_eV": -0.11, "largest_move_of_a_slab_atom_Å": 0.48, "wavenumbers_cm-1": "366i 20 28 32 41 48 53 57 82 87 98 99 121 170 187 259 716 1402", "structure_Å": "Mo1 0.00 0.00 1.73; I2 -1.04 2.29 2.85; I3 2.44 -0.67 2.88; I4 2.99 3.51 2.84; I5 -1.61 -1.93 2.89; H6 3.02 4.77 1.67; Si(s) -0.07 -0.25 -0.46; Si(s) -2.67 0.30 0.04; Si(s) 1.61 1.84 0.09; Mo(s) -1.79 -2.13 -0.01; Mo(s) 2.40 -0.64 -0.01; Mo(s) -0.97 2.26 -0.02; Mo(s) 3.30 3.81 -0.06"}}, "notes": ["In r²SCAN+rVV10 the top lies below the reactants or the products, so the barrier is only the rise to the higher of those."], "run_times": ["a search for a fragment's poses with the learned potential PET-MAD (89 atoms): 1,150 s on 16 vCPUs (Intel Xeon).", "a search for a step's saddles with the learned potential PET-MAD (90 atoms): 3,133 s on 16 vCPUs (AMD EPYC).", "rev-vdW-DF2 search for a saddle and its ends in our DFT code, with the learned potential PET-MAD choosing the steps (90 atoms): 1,915 s on 16 vCPUs (AMD EPYC).", "rev-vdW-DF2 relaxation of a slab in our DFT code (84 atoms): 23 s on 16 vCPUs (AMD EPYC).", "rev-vdW-DF2 single point on a slab in our DFT code, with a search for lower electronic states, 3 runs (84 to 90 atoms): 35 to 324 s each on 16 vCPUs (AMD EPYC, Intel Xeon).", "r²SCAN+rVV10 single point on a slab in our DFT code, with a search for lower electronic states, 2 runs (84 to 90 atoms): 235 to 251 s each on 16 vCPUs (Intel Xeon).", "optB88-vdW single point on a slab in our DFT code, with a search for lower electronic states, 2 runs (84 to 90 atoms): 63 to 67 s each on 16 vCPUs (AMD EPYC, Intel Xeon).", "RPBE single point on a slab in our DFT code, with a search for lower electronic states, 2 runs (84 to 90 atoms): 27 to 101 s each on 16 vCPUs (AMD EPYC, Intel Xeon).", "rev-vdW-DF2 force constants of an adsorbate by finite differences in our DFT code (90 atoms): 561 s on 16 vCPUs (AMD EPYC)."]}